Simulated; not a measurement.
{"material": "Ni(001) on TaN(10−11) (ε-TaN structure)", "family": "metal films on conducting carbides and nitrides", "design": {"metal": "Ni(001)", "substrate": "epsilon-TaN(10-11)"}, "interface": "Ni(001) on TaN(10−11) (ε-TaN structure)", "metal_structure": "fcc", "model": "A clean film on a clean face, at 0 K. It is strained to a common cell with at least six of its atoms to a layer, and never to a smaller one or a multiple of that, even where the two lattices match, so it usually meets the face at many different sites. The work of adhesion is the work to part them, or twice the metal's surface energy if that is less. The contact angle follows from it by the Young–Dupré equation.", "method": "r²SCAN+rVV10 with PAW at 450 eV, in the DFT code. The learned potential PET-MAD searched for the face's reconstruction and the film's placing, and DFT relaxed the lowest that it found, with the ceramic's lower half held and the film's outer layers rigid. There is no dipole correction. Each material's crystal and surface energy, and an insulator's band edges, were calculated once beforehand, and aren't among this design's timed runs.", "check_against_measurements": {"summary": "The work of adhesion was compared with published wetting, mostly read at second hand (Samsonov 1980, Xiao 1996, Nicholas 1998, Frage 2002, and others). Nearly all is of liquid drops, whose works were divided by 0.78, the median ratio of the liquids' measured tensions to the calculated surface energies. Only six pairs on these crystals were scored, too few for a verdict. Changes between Ag, Cu, Co and Ni on TiN were 0.89 J/m² off, against 1.68 for predicting none. The one change of substrate was 2.7 J/m² off, against a single doubtful angle for Co on ZrN, so the least change is supported only for a change of metal. On TiN and TiC, Ag, Cu, Co and Sn came out 0.5 to 1.2 J/m² too high. Pairs that reacted in the laboratory or were disputed were left out, though some are allowed here, such as Co on TiC. The angle was not scored, and the height is unchecked. Those six are all on the rock salt structure. Two that were found later, Cu on Mo₂C and Ag on Ti₂SnC, were missed by 0.1 and 0.2 J/m². The second was calculated to wet fully, so its value is just twice silver's surface energy. The other structures are unchecked, as are films of Sb, Bi and compounds.", "properties": {"work of adhesion": {"bar": "missed, with an error in a change of 1.30 J/m² where at most 0.45 was allowed, on 4 independent changes where 8 were needed", "least_change_taken_as_resolved": "1.5 J/m²"}}}, "known_limit": "The work to part is the strained film's, while the metal's surface energy is the unstrained one. The contact angle, the cap on the work of adhesion and any interface energy therefore mix the two, and may be biased where the strain changes the film's area by over 5%, as it does in this cell. The size of that bias wasn't calculated.", "warnings": ["The pair was screened for reactions by a potential with no spin, which can miss this metal's."], "work_of_adhesion_J_per_m2": 3.83, "work_to_part_J_per_m2": 3.83, "work_to_part_before_sides_relax_J_per_m2": 4.31, "work_to_part_by_PET_MAD_J_per_m2": 3.4, "given_back_as_sides_relax_J_per_m2": {"film": 0.29, "ceramic": 0.19}, "contact_angle_degrees": 72, "metal_surface_energy_J_per_m2": 2.91, "ceramic_surface_energy_mean_of_both_faces_J_per_m2": 2.94, "first_layer_above_highest_ceramic_atom_angstrom": 1.41, "first_layer_to_nearest_ceramic_atom": {"Ni–N": {"least_angstrom": 1.92, "mean_angstrom": 2.4, "film_atoms": 10, "film_atoms_near_the_least": 6, "near_means_within_angstrom": 0.35}, "Ni–Ta": {"least_angstrom": 2.39, "mean_angstrom": 2.57, "film_atoms": 10, "film_atoms_near_the_least": 9, "near_means_within_angstrom": 0.35}}, "in_the_top_angstrom_of_a_cell_of_the_bare_face": "2 N and 2 Ta", "area_angstrom2": 55.5, "film_principal_strains": [-0.0238, -0.0532], "angle_as_laid_between_film_shortest_in_plane_bond_and_face_shortest_repeat_degrees": 27.3, "k_mesh": [5, 3, 1], "crystals": ["TaN is indexed in P-62m, with a = 5.189 Å, c = 2.904 Å, as DFT relaxed it. It started from the Crystallography Open Database's entry 2106407, which PET-MAD relaxed first."], "structure_relaxed_by_PET_MAD": {"cell_angstrom": [[-2.264, 4.669, 0.0], [-9.629, -4.669, 0.0], [0.0, 0.0, 26.938]], "elements": ["N", "N", "Ta", "Ta", "Ta", "Ta", "N", "N", "Ta", "Ta", "N", "N", "N", "N", "Ta", "Ta", "Ta", "Ta", "N", "N", "Ta", "Ta", "N", "N", "N", "N", "Ta", "Ta", "Ta", "Ta", "N", "N", "Ta", "Ta", "N", "N", "N", "N", "Ta", "Ta", "Ta", "Ta", "N", "N", "Ta", "Ta", "N", "N", "Ni", "Ni", "Ni", "Ni", "Ni", "Ni", "Ni", "Ni", "Ni", "Ni", "Ni", "Ni", "Ni", "Ni", "Ni", "Ni", "Ni", "Ni", "Ni", "Ni", "Ni", "Ni", "Ni", "Ni", "Ni", "Ni", "Ni", "Ni", "Ni", "Ni", "Ni", "Ni", "Ni", "Ni", "Ni", "Ni", "Ni", "Ni", "Ni", "Ni"], "positions_angstrom": [[-6.091, 1.719, 5.5], [-9.774, -2.95, 5.5], [-2.03, 1.857, 6.058], [-7.976, 1.857, 6.058], [-5.187, 3.248, 6.386], [-8.869, -1.421, 6.386], [-3.667, 0.445, 6.328], [-9.614, 0.445, 6.328], [-5.731, 0.069, 6.712], [-11.678, 0.069, 6.712], [-3.363, 3.021, 7.314], [-7.045, -1.648, 7.314], [-1.449, 1.048, 7.854], [-7.396, 1.048, 7.854], [-3.547, 1.164, 8.384], [-7.23, -3.505, 8.384], [-4.252, -2.048, 8.793], [-10.199, -2.048, 8.793], [-5.149, -0.227, 8.791], [-11.096, -0.227, 8.791], [-3.542, 4.046, 9.193], [-7.224, -0.623, 9.193], [-4.741, 2.336, 9.752], [-8.424, -2.334, 9.752], [-2.873, 0.376, 10.299], [-8.812, 0.369, 10.289], [-4.965, 0.483, 10.864], [-10.903, 0.475, 10.835], [-1.982, 1.91, 11.266], [-5.679, -2.751, 11.264], [-2.868, 3.726, 11.238], [-6.546, -0.932, 11.26], [-2.708, -1.297, 11.65], [-8.635, -1.308, 11.652], [-6.175, 1.653, 12.198], [-9.826, -3.029, 12.192], [-4.279, -0.247, 12.797], [-10.229, -0.304, 12.714], [-2.7, 4.397, 13.278], [-6.435, -0.222, 13.323], [-3.334, 1.306, 13.808], [-9.364, 1.25, 13.752], [-4.31, 3.058, 13.65], [-7.992, -1.61, 13.719], [-6.397, 2.696, 14.078], [-10.093, -1.977, 14.051], [-1.464, 0.953, 14.576], [-7.528, 1.043, 14.56], [-3.561, 0.86, 16.211], [-1.988, -0.728, 15.457], [-2.152, 2.83, 16.032], [-4.971, -0.978, 16.123], [-5.437, 2.13, 16.27], [-8.327, -1.651, 15.818], [-6.359, -2.904, 16.125], [-6.867, 0.248, 16.101], [-9.953, -3.548, 16.074], [-10.19, -0.064, 15.922], [-3.712, 2.487, 17.907], [-1.864, 1.033, 17.891], [0.024, -0.362, 17.899], [-5.215, 0.548, 17.971], [-3.314, -0.823, 17.896], [-8.581, 0.062, 17.849], [-6.703, -1.313, 17.882], [-4.823, -2.702, 17.95], [-10.02, -1.768, 17.799], [-8.167, -3.156, 17.814], [-3.536, 0.798, 19.705], [-1.667, -0.603, 19.705], [-2.062, 2.665, 19.705], [-5.008, -1.07, 19.705], [-5.404, 2.198, 19.705], [-8.35, -1.537, 19.705], [-6.481, -2.938, 19.705], [-6.877, 0.331, 19.705], [-9.823, -3.404, 19.705], [-10.218, -0.136, 19.705], [-3.733, 2.432, 21.438], [-1.865, 1.031, 21.438], [0.004, -0.37, 21.438], [-5.206, 0.564, 21.438], [-3.338, -0.836, 21.438], [-8.548, 0.097, 21.438], [-6.679, -1.303, 21.438], [-4.811, -2.704, 21.438], [-10.021, -1.77, 21.438], [-8.152, -3.171, 21.438]]}, "structure_relaxed_by_DFT": {"cell_angstrom": [[-2.264, 4.669, 0.0], [-9.629, -4.669, 0.0], [0.0, 0.0, 26.938]], "elements": ["N", "N", "Ta", "Ta", "Ta", "Ta", "N", "N", "Ta", "Ta", "N", "N", "N", "N", "Ta", "Ta", "Ta", "Ta", "N", "N", "Ta", "Ta", "N", "N", "N", "N", "Ta", "Ta", "Ta", "Ta", "N", "N", "Ta", "Ta", "N", "N", "N", "N", "Ta", "Ta", "Ta", "Ta", "N", "N", "Ta", "Ta", "N", "N", "Ni", "Ni", "Ni", "Ni", "Ni", "Ni", "Ni", "Ni", "Ni", "Ni", "Ni", "Ni", "Ni", "Ni", "Ni", "Ni", "Ni", "Ni", "Ni", "Ni", "Ni", "Ni", "Ni", "Ni", "Ni", "Ni", "Ni", "Ni", "Ni", "Ni", "Ni", "Ni", "Ni", "Ni", "Ni", "Ni", "Ni", "Ni", "Ni", "Ni"], "positions_angstrom": [[-6.091, 1.719, 5.5], [-9.774, -2.95, 5.5], [-2.03, 1.857, 6.058], [-7.976, 1.857, 6.058], [-5.187, 3.248, 6.386], [-8.869, -1.421, 6.386], [-3.667, 0.445, 6.328], [-9.614, 0.445, 6.328], [-5.731, 0.069, 6.712], [-11.678, 0.069, 6.712], [-3.363, 3.021, 7.314], [-7.045, -1.648, 7.314], [-1.449, 1.048, 7.854], [-7.396, 1.048, 7.854], [-3.547, 1.164, 8.384], [-7.23, -3.505, 8.384], [-4.252, -2.048, 8.793], [-10.199, -2.048, 8.793], [-5.149, -0.227, 8.791], [-11.096, -0.227, 8.791], [-3.542, 4.046, 9.193], [-7.224, -0.623, 9.193], [-4.741, 2.336, 9.752], [-8.424, -2.334, 9.752], [-2.876, 0.369, 10.284], [-8.819, 0.362, 10.277], [-4.967, 0.481, 10.846], [-10.909, 0.477, 10.822], [-1.99, 1.924, 11.24], [-5.673, -2.751, 11.239], [-2.884, 3.749, 11.227], [-6.558, -0.923, 11.234], [-2.713, -1.291, 11.643], [-8.644, -1.306, 11.64], [-6.161, 1.647, 12.176], [-9.831, -3.027, 12.163], [-4.288, -0.262, 12.764], [-10.24, -0.301, 12.69], [-2.722, 4.446, 13.278], [-6.438, -0.226, 13.297], [-3.365, 1.311, 13.748], [-9.367, 1.245, 13.716], [-4.298, 3.09, 13.638], [-7.98, -1.617, 13.671], [-6.396, 2.682, 14.059], [-10.083, -1.968, 14.024], [-1.523, 1.047, 14.589], [-7.525, 1.011, 14.521], [-3.599, 0.564, 16.142], [-1.828, -0.845, 15.514], [-2.109, 2.504, 15.988], [-4.99, -1.255, 16.164], [-5.344, 1.998, 16.212], [-8.238, -1.764, 15.799], [-6.387, -3.148, 16.131], [-6.771, 0.126, 16.055], [-9.768, -3.684, 15.994], [-10.164, -0.321, 15.957], [-3.673, 2.248, 17.872], [-1.818, 0.797, 17.796], [0.049, -0.598, 17.814], [-5.18, 0.356, 17.937], [-3.285, -1.041, 17.875], [-8.533, -0.147, 17.821], [-6.674, -1.505, 17.864], [-4.779, -2.918, 17.906], [-9.975, -1.99, 17.78], [-8.12, -3.363, 17.8], [-3.5, 0.587, 19.669], [-1.632, -0.814, 19.669], [-2.027, 2.455, 19.669], [-4.973, -1.28, 19.669], [-5.369, 1.988, 19.669], [-8.314, -1.747, 19.669], [-6.446, -3.148, 19.669], [-6.842, 0.12, 19.669], [-9.788, -3.615, 19.669], [-10.183, -0.347, 19.669], [-3.698, 2.222, 21.402], [-1.829, 0.821, 21.402], [0.039, -0.58, 21.402], [-5.171, 0.354, 21.402], [-3.302, -1.047, 21.402], [-8.512, -0.113, 21.402], [-6.644, -1.514, 21.402], [-4.775, -2.914, 21.402], [-9.985, -1.981, 21.402], [-8.117, -3.381, 21.402]]}, "run_times": ["search of a film's placings with PET-MAD (88 atoms): 106 s on 16 vCPUs (AMD EPYC).", "r²SCAN+rVV10 relaxation of a slab, 5 runs (40 to 88 atoms): 29 to 1,255 s each on 16 vCPUs (AMD EPYC)."]}